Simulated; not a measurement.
{"formula": "AgInTe2", "space_group": "P-4m2", "property": "infrared spectrum", "method": {"name": "r²SCAN+rVV10, from the harmonic vibrations at Γ and the Born charges, with the response to a field in r²SCAN", "program": "dft", "known_error": "In our tests of r²SCAN on 200 measured infrared and Raman lines of 41 crystals, half of the frequencies were within 1.6% and nine in ten within 7%, soft ones worst, but no intensity was compared with a measurement."}, "notes": ["By symmetry, the optical modes are A1, seen in Raman spectra alone; and 2B2 + 3E, seen in both Raman and infrared spectra.", "Only a few kinds of bond are examined in naming a mode's motion, so it may also stretch others.", "The lines are at their harmonic, transverse frequencies. Stability away from Γ wasn't calculated. Intensities are areas, averaged over directions and for a mole of the formula as it's written. A relative one has the largest as 100, and is null where symmetry forbids the line. Brackets give the direction of the field that is absorbed. Only the main shares of the kinetic energy are given.", "The remaining notes are on the crystal's structure and ground state.", "The ground state's two gaps alone don't show whether spin–orbit coupling has inverted the bands.", "r²SCAN+rVV10 puts Cu's and Ag's filled d levels too high, so such a compound's gap is typically 0.6 to 1.1 eV too narrow, and can close.", "With spin–orbit coupling a gap in r²SCAN+rVV10 is usually too narrow, unless the bands are inverted, so it needn't be nearer the real one than the gap without."], "caution": "Some of these results are doubtful; see the notes after them.", "values": {"infrared_active_lines": 5, "strongest_line_cm-1": null}, "structure": {"cell": {"a": 4.518, "c": 6.544}, "sites": [["Ag", "1a", 0, 0, 0], ["In", "1c", 0.5, 0.5, 0.5], ["Te", "2g", 0, 0.5, 0.2431]], "relaxed_in": "r²SCAN+rVV10", "starting_structure": "a calculated one from the Alexandria database"}, "ground_state": {"method": "r²SCAN+rVV10", "program": "dft", "energy_above_hull_meV_per_atom": 10, "magnetic_order": "none"}, "notes_on_the_results": {"notes": ["In r²SCAN+rVV10 the least direct gap is only 0.26 eV, under our limit of 0.3 eV, below which the response to a field may not be converged. So the spectrum's numbers are only as calculated, and none but the number of lines counts as a value.", "The Born charges, as means over directions and each element's atoms, are 1.18 for Ag, 2.81 for In and −1.99 for Te. A line's dipole needn't follow from the mean Born charges, since their principal values run from −2.92 to −1.25 for Te.", "The highest longitudinal wave lies at 187 cm⁻¹.", "Spin–orbit coupling more than halves the gap in r²SCAN+rVV10, so these values, which leave it out, may be far off.", "The remaining notes are on the crystal's structure and ground state.", "The crystal lies 10 meV per atom above another structure of this formula, a measured one (COD 1509412) in space group I-42d."]}, "run_times": {"this_property": ["r²SCAN+rVV10 finite-difference Γ-point phonons with their ground state (4 atoms, 256 k-points): 26 s on 16 vCPUs (AMD EPYC).", "r²SCAN DFPT permittivity and Born charges with their ground state (4 atoms, 256 k-points, 1,372-point k-mesh for the density and further k-points of its own for the field's response): 90 s on 4 vCPUs (AMD EPYC).", "Together these used 13 vCPU-minutes."]}}